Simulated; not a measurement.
{"formula": "CaP2O6", "space_group": "Cc", "property": "surface energy and band edges", "of": {"face": "(0 0 1)", "terminations": ["Ca, with O (out of CaO2) at 0.26 Å and O at 0.63 Å beneath it as cut", "CaO (out of CaO2), with O at 0.52 Å beneath it as cut"]}, "method": {"name": "r²SCAN on a slab", "program": "dft"}, "notes": ["The cut isn't flat, but goes round some atoms.", "The cut breaks 13.2 Ca–O (2.33 to 2.51 Å) bonds per nm², for the two new faces together.", "The slab's two sides differ, so its energy and stress are their means, and any pair of numbers is in the order of the terminations.", "The slab is bare and stoichiometric. A learned potential (PET-OMat) chose its cut.", "The remaining notes are on the crystal's structure and ground state.", "The gap in r²SCAN is typically 20 to 30% too narrow, by our tests."], "caution": "Some of these results are doubtful; see the notes after them.", "structure": {"cell": {"a": 9.571, "b": 9.497, "c": 10.398, "beta": 93.37}, "sites": [["Ca", "4a", 0, 0.008, 0], ["Ca", "4a", 0.1739, 0.3197, 0.4835], ["P", "4a", 0.1836, 0.3122, 0.9131], ["P", "4a", 0.3776, 0.0138, 0.5965], ["P", "4a", 0.4126, 0.2676, 0.7495], ["P", "4a", 0.4378, 0.2337, 0.2435], ["O", "4a", 0.0275, 0.1778, 0.3404], ["O", "4a", 0.0656, 0.3578, 0.8064], ["O", "4a", 0.1259, 0.215, 0.0074], ["O", "4a", 0.2446, 0.0808, 0.5447], ["O", "4a", 0.26, 0.4433, 0.9535], ["O", "4a", 0.2839, 0.2179, 0.8285], ["O", "4a", 0.3368, 0.1081, 0.1954], ["O", "4a", 0.3612, 0.3631, 0.6422], ["O", "4a", 0.3682, 0.3155, 0.3442], ["O", "4a", 0.4607, 0.1214, 0.6945], ["O", "4a", 0.4809, 0.0404, 0.0087], ["O", "4a", 0.4937, 0.311, 0.1324]], "relaxed_in": "r²SCAN", "starting_structure": "a measured one from the Crystallography Open Database", "slab": {"atoms": 72, "thickness_A": 20.8, "surface_cell": {"a": 6.74, "b": 6.74, "gamma": 90.4}}}, "values": {"mean_surface_energy_J_per_m2": null, "ionisation_energy_eV": null, "electron_affinity_eV": null}, "ground_state": {"method": "r²SCAN", "program": "dft", "energy_above_hull_meV_per_atom": 0, "magnetic_order": "none"}, "notes_on_the_results": {"notes": ["As cut, the slab has an electric field inside, from a polar cut or from charge that passes between its sides, and it wasn't relaxed. Another termination of this face needn't have one. Such a field tilts a slab's levels, and makes its energy depend on its thickness. So its figures are unreliable, and none is given as a value."], "on_the_method": {"known_error": "None applies, since it gives no value."}}, "run_times": {"this_property": ["The learned potential PET-OMat, first guess at the structure, which DFT may not use (36 atoms): 17 s on 4 vCPUs (AMD EPYC).", "The learned potential PET-OMat, screening and relaxations of candidate slabs, 4 runs: from 2.6 min (at most 128 atoms, 1 face) to 12 min (at most 128 atoms, 12 faces) on 16 vCPUs, summing to 26 min.", "r²SCAN single point, 4 runs: from 28 s (72 atoms, 9 k-points, cell with vacuum) to 6.7 min (108 atoms, 45 k-points, cell with vacuum) on 16 vCPUs (AMD EPYC), summing to 10 min.", "r²SCAN single point, 2 runs (36 atoms): 24 s (30 k-points) and 25 s (3×3×3 k-mesh) on 4 vCPUs.", "r²SCAN single point, 2 runs: 11 s (36 atoms, 36 k-points) and 64 s (108 atoms, 6 k-points, cell with vacuum) on 16 vCPUs.", "r²SCAN relaxation in a fixed cell (108 atoms, 4 k-points, cell with vacuum, 8 steps): 91 s on 16 vCPUs (Intel Xeon).", "r²SCAN single point with band energies (36 atoms, 16 k-points, bands at 1 k-point): 19 s on 4 vCPUs (AMD EPYC).", "HSE06 single point with band energies (36 atoms, 16 k-points, bands at 1 k-point): 32 s on 16 vCPUs (AMD EPYC).", "Together these used 11 vCPU-hours.", "These runs were for 3 cuts of its faces together."]}}